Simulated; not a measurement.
{"formula": "YWN3", "space_group": "R3c", "property": "band gap under pressure", "method": {"name": "r²SCAN, from cells of slightly less and more volume with the shape and atoms relaxed, at 0 K", "program": "dft", "known_error": "In our tests of r²SCAN on nine mostly stiff crystals without moments, the gap's dE/d ln V was on average 1.0 eV from the measured one and its dE/dP 7 meV per GPa, though a soft crystal's error per GPa can be many times that."}, "notes": ["The slopes leave out spin–orbit coupling, which can change them.", "The remaining notes are on the crystal's structure and ground state.", "The gap in r²SCAN is typically 20 to 30% too narrow, by our tests.", "With spin–orbit coupling a gap in r²SCAN is usually too narrow, so it needn't be nearer the real one than the gap without."], "caution": "Some of these results are doubtful; see the notes after them.", "structure": {"cell": {"a": 5.544, "c": 13.78}, "sites": [["Y", "6a", 0, 0, 0], ["W", "6a", 0, 0, 0.2412], ["N", "18b", 0.0857, 0.3364, 0.3018]], "relaxed_in": "r²SCAN", "starting_structure": "a calculated one from the Materials Project"}, "values": {"gap_slope_with_pressure_meV_per_GPa": -4.8, "gap_slope_with_log_volume_eV": 0.82, "least_direct_gap_slope_with_log_volume_eV": null, "hydrostatic_bulk_modulus_GPa": 170}, "ground_state": {"method": "r²SCAN", "program": "dft", "energy_above_hull_meV_per_atom": 46, "band_gap_eV": 1.89, "band_gap_with_spin_orbit_eV": 1.72, "magnetic_order": "none"}, "notes_on_the_results": {"notes": ["With 2% less and more volume (steps of 0.02 in ln V), and the shape and atoms relaxed, the pressure changes by +3.64 and −3.17 GPa, which is a bulk modulus of 170 GPa. Each 1% of volume changes a by 0.19% and c by 0.62%.", "The r²SCAN gap changes by −15 meV when squeezed and by +18 meV when stretched, so dE/d ln V is 0.82 eV and dE/dP is −4.8 meV per GPa.", "The least direct gap changes by −33 meV when squeezed and by +44 meV when stretched. Those make no single slope. The squeezed side alone gives a dE/d ln V of 1.64 eV and the stretched side 2.19, and neither counts as a result.", "Its elastic constants didn't settle whether the structure is mechanically stable, and these results are for it with its symmetry kept.", "A slope of under 1 eV in the volume is within the method's error, so even its sign is unsure.", "The remaining notes are on the crystal's structure and ground state.", "The crystal lies 46 meV per atom above another structure of this formula, one from our own calculations in space group Pnma."]}, "run_times": {"this_property": ["r²SCAN relaxation in a fixed cell, 5 runs (10 atoms, 7×7×7 k-mesh): from 8 s (2 steps) to 13 s (5 steps) on 16 vCPUs (AMD EPYC), summing to 52 s.", "r²SCAN single point with band energies, 3 runs (10 atoms, 4×4×4 k-mesh, bands at 44 k-points): 10 to 11 s each on 4 vCPUs (AMD EPYC), summing to 32 s.", "Together these used 16 vCPU-minutes."]}}